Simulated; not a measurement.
{"formula": "C16H20N2O", "space_group": "C2", "property": "Bader charges", "method": {"name": "r²SCAN+rVV10, with Bader's analysis of the density", "program": "our DFT code", "known_error": "In our tests on over 100 crystals, our DFT code's and VASP's mean charges of an element differed by 0.01 e in the median, and by about 0.3 e at most, in perchlorates, where our DFT code's match a calculation with all the electrons."}, "notes": ["Sites are numbered by element in the order of the structure's list, and are given only where an element's atoms differ by 0.05 e or more.", "A Bader charge is not an oxidation state: in a salt it's usually smaller, and in an alloy it also counts how the atoms share the space.", "Our own script averages the atoms' charges, and gives any maximum of the density on a bond between two like atoms of a non-metal or metalloid to those atoms.", "The remaining notes are on the crystal's structure and ground state.", "In a crystal of molecules, the gap in r²SCAN+rVV10 was typically 35 to 45% narrower than by G₀W₀ in our tests."], "caution": "The crystal's structure or ground state is in some doubt; see the notes after the results.", "values": {"mean_charges_e": {"C": 0.14, "H": 0.08, "O": -1.28, "N": -1.32}, "charges_of_unlike_sites_e": {"C1": -0.07, "C2": 0.35, "C3": -0.06, "C4": 0.38, "C5": -0.01, "C6": 0.09, "C7": -0.05, "C8": -0.02, "C9": -0.05, "C10": -0.01, "C11": -0.05, "C12": -0.05, "C13": 1.51, "C14": 0.39, "C15": -0.03, "C16": -0.04, "H1": 0.06, "H2": 0.05, "H3": 0.01, "H4": 0.0, "H5": 0.06, "H6": 0.47, "H7": 0.02, "H8": 0.01, "H9": 0.02, "H10": 0.03, "H11": 0.0, "H12": 0.02, "H13": 0.06, "H14": 0.06, "H15": 0.05, "H16": 0.03, "H17": 0.06, "H18": 0.06, "H19": 0.51, "H20": 0.07}, "mean_basin_volumes_Å3": {"C": 10.1, "H": 6.7, "O": 17.3, "N": 13.6}}, "structure": {"cell": {"a": 19.794, "b": 4.815, "c": 16.442, "beta": 117.28}, "sites": [["C", "4c", 0.0014, 0.0129, 0.2569], ["C", "4c", -0.0036, 0.7644, 0.1384], ["C", "4c", 0.0315, 1, 0.84], ["C", "4c", 0.0482, 0.785, 0.2919], ["C", "4c", 0.0672, 0.7913, 0.4531], ["C", "4c", 0.099, 0.7014, 0.3886], ["C", "4c", 0.1311, 0.2978, 0.0716], ["C", "4c", 0.1474, 0.2751, 0.6961], ["C", "4c", 0.1609, 0.1021, 0.141], ["C", "4c", 0.1794, 0.8221, 0.4211], ["C", "4c", 0.1783, 0.4356, 0.0428], ["C", "4c", 0.2146, 0.6761, 0.8462], ["C", "4c", 0.2145, 0.7111, 0.3634], ["C", "4c", 0.2327, 0.3227, 0.7415], ["C", "4c", 0.2385, 0.039, 0.1832], ["C", "4c", 0.2446, 0.8737, 0.9158], ["H", "4c", 0.0141, 0.6781, 0.9268], ["H", "4c", 0.008, 0.1715, 0.7031], ["H", "4c", 0.0106, 0.7046, 0.4318], ["H", "4c", 0.0626, 0.0175, 0.4546], ["H", "4c", 0.0712, 0.145, 0.8884], ["H", "4c", 0.0725, 0.457, 0.2242], ["H", "4c", 0.0705, 0.3406, 0.0394], ["H", "4c", 0.1046, 0.7223, 0.5228], ["H", "4c", 0.1045, 0.4746, 0.3909], ["H", "4c", 0.1301, 0.197, 0.746], ["H", "4c", 0.1161, 0.4665, 0.6661], ["H", "4c", 0.1321, 0.1198, 0.6422], ["H", "4c", 0.1236, -0.004, 0.1629], ["H", "4c", 0.1553, 0.5899, 0.9889], ["H", "4c", 0.1541, 0.6332, 0.8149], ["H", "4c", 0.1762, 0.0487, 0.4176], ["H", "4c", 0.2151, 0.7629, 0.4924], ["H", "4c", 0.2075, 0.9809, 0.9376], ["H", "4c", 0.2346, 0.1044, 0.3347], ["H", "4c", 0.2605, 0.125, 0.771], ["O", "4c", 0.2158, 0.4574, 0.3508], ["N", "4c", 0.045, 0.6382, 0.2188], ["N", "4c", 0.241, 0.8987, 0.3253]], "relaxed_in": "r²SCAN+rVV10", "starting_structure": "a measured one from the Crystallography Open Database"}, "ground_state": {"method": "r²SCAN+rVV10", "program": "our DFT code", "energy_above_hull_meV_per_atom": 127, "magnetic_order": "none"}, "notes_on_the_results": {"notes": ["The basins leave out 3% of the cell, where the density is under 0.001 electrons per bohr³.", "The remaining notes are on the crystal's structure and ground state.", "The crystal's relaxation moved far from the starting structure.", "Its volume ends 6% smaller than in the measured structure from which it began. The calculation leaves out thermal and zero-point expansion."]}, "run_times": {"this_property": ["Our DFT code, r²SCAN+rVV10 single point with Bader charges (78 atoms, 54 k-points): 58 s on 16 vCPUs (Intel Xeon)."]}}